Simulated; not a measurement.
{"formula": "CsK3Zn4Cl12", "space_group": "R32", "property": "electric field gradients and quadrupole couplings", "method": {"name": "r²SCAN+rVV10", "program": "dft", "known_error": "In our tests on 74 crystals, 83 quadrupole couplings of various elements lay typically 10% from the measured ones, and within 25% four times in five, though small ones can be far off."}, "notes": ["The gradients are for atoms at rest. Vzz is the tensor's principal value of largest size. A coupling is the size of eQVzz/h, for the isotope's tabulated quadrupole moment Q (Stone, IAEA, INDC(NDS)-0833, 2021). A site's number counts its element's sites in the structure's order.", "The remaining notes are on the crystal's structure and ground state.", "The gap of a halide in r²SCAN+rVV10 is typically 25 to 35% too narrow, by our tests."], "caution": "Some of these results are doubtful; see the notes after them.", "structure": {"cell": {"a": 14.871, "c": 10.952}, "sites": [["Cs", "3a", 0, 0, 0], ["K", "9d", 0.5525, 0, 0], ["Zn", "3b", 0, 0, 0.5], ["Zn", "9e", 0.4417, 0, 0.5], ["Cl", "9e", 0.5884, 0, 0.5], ["Cl", "9e", 0.8541, 0, 0.5], ["Cl", "18f", 0.0366, 0.2217, 0.1612]], "relaxed_in": "r²SCAN+rVV10", "starting_structure": "a calculated one from the Alexandria database"}, "values": {"sites": {"Cs": {"Vzz_1e21_V_per_m2": 2.55, "asymmetry": 0.0, "isotope": "133Cs", "quadrupole_coupling_size_MHz": 0.211, "highest_NQR_line_MHz": 0.045}, "K": {"Vzz_1e21_V_per_m2": 0.132, "asymmetry": 0.99, "isotope": "39K", "quadrupole_coupling_size_MHz": 0.192, "highest_NQR_line_MHz": 0.111}, "Zn1": {"Vzz_1e21_V_per_m2": 15.8, "asymmetry": 0.0, "isotope": "67Zn", "quadrupole_coupling_size_MHz": 46.5, "highest_NQR_line_MHz": 13.9}, "Zn2": {"Vzz_1e21_V_per_m2": 15.3, "asymmetry": 0.03, "isotope": "67Zn", "quadrupole_coupling_size_MHz": 45.0, "highest_NQR_line_MHz": 13.5}, "Cl1": {"Vzz_1e21_V_per_m2": 12.7, "asymmetry": 0.17, "Vzz_axis": "at right angles to c (towards a neighbouring Zn)", "isotope": "35Cl", "quadrupole_coupling_size_MHz": 25.0, "highest_NQR_line_MHz": 12.6}, "Cl2": {"Vzz_1e21_V_per_m2": 12.9, "asymmetry": 0.25, "Vzz_axis": "at right angles to c (towards a neighbouring Zn)", "isotope": "35Cl", "quadrupole_coupling_size_MHz": 25.4, "highest_NQR_line_MHz": 12.8}, "Cl3": {"Vzz_1e21_V_per_m2": 12.7, "asymmetry": 0.1, "Vzz_axis": "at right angles to c (towards a neighbouring Zn)", "isotope": "35Cl", "quadrupole_coupling_size_MHz": 25.0, "highest_NQR_line_MHz": 12.5}}}, "ground_state": {"method": "r²SCAN+rVV10", "program": "dft", "energy_above_hull_meV_per_atom": 125, "magnetic_order": "none"}, "notes_on_the_results": {"notes": ["By Löwdin's projections, Cl1's p orbital along the axis of Vzz holds 1.79 electrons, and the two across it 1.96 each on average; Cl2's p orbital along the axis of Vzz holds 1.79 electrons, and the two across it 1.97 each on average; Cl3's p orbital along the axis of Vzz holds 1.78 electrons, and the two across it 1.95 each on average. These counts move charge from anions to cations, so they compare only between sites with like neighbours, and to about 0.03 electron. In our tests an imbalance of under 0.2 electron followed the gradient poorly.", "Where the asymmetry is near 1, Vzz's sign and axis say little."]}, "run_times": {"this_property": ["r²SCAN+rVV10 single point with electric field gradients (20 atoms, 4×4×4 k-mesh): 10 s on 16 vCPUs (AMD EPYC).", "r²SCAN+rVV10 single point (20 atoms, 4×4×4 k-mesh): 37 s on 16 vCPUs (Intel Xeon).", "Together these used 13 vCPU-minutes."]}}